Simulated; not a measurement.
{"formula": "ZnC2O4N4H6", "space_group": "Pc", "property": "effective masses", "method": {"name": "r²SCAN+rVV10 without spin–orbit coupling or phonons, as the bare bands' conductivity masses, averaged over each edge's carriers at 300 K", "program": "The DFT code and BoltzTraP2 26.3.1", "known_error": "In our tests against HSE06 with spin–orbit coupling, r²SCAN's mean masses were 8% off for the electrons of 12 semiconductors and 13% off for the holes of nine, which were mostly too light."}, "notes": ["A carrier's mass is the harmonic mean over directions.", "The distance to the next band is the least at one k-point, among the states within 0.1 eV of the edge.", "Coordinates of k are in the reciprocal axes of the conventional cell.", "The remaining notes are on the crystal's structure and ground state.", "The gap in r²SCAN+rVV10 is typically 20 to 30% too narrow, by our tests."], "values": {"electron_mass_mₑ": 1.5, "electron_masses_by_direction_mₑ": {"along b": 1.1, "at 9° from the normal to the bc plane": 1.2, "at 9° from c": 4.8}, "electron_density_of_states_mass_mₑ": 2.5, "effective_density_of_conduction_states_at_300_K_per_cm3": 9.7e+19, "conduction_bottom_at": "near k = (0.07, 0, −0.33)", "distance_to_the_next_conduction_band_eV": 0.0, "hole_mass_mₑ": 2.4, "hole_masses_by_direction_mₑ": {"along [101]": 1.1, "along b": 3.5, "at 20° from [10−1]": 20}, "hole_density_of_states_mass_mₑ": 3.6, "effective_density_of_valence_states_at_300_K_per_cm3": 1.7e+20, "valence_top_at": "zone-boundary point k = (0.5, 0, 0)", "distance_to_the_next_valence_band_eV": 0.0}, "structure": {"cell": {"a": 6.518, "b": 5.007, "c": 8.949, "beta": 108.02}, "sites": [["Zn", "2a", -0.0094, 0.2176, 0.005], ["C", "2a", 0.1756, 0.1063, 0.325], ["C", "2a", 0.6937, 0.39, 0.7241], ["O", "2a", 0.0279, 0.0092, 0.2106], ["O", "2a", 0.236, 0.0008, 0.4616], ["O", "2a", 0.603, 0.4956, 0.0956], ["O", "2a", 0.8584, 0.4817, 0.8302], ["N", "2a", 0.1935, 0.4741, 0.1624], ["N", "2a", 0.2816, 0.3298, 0.3028], ["N", "2a", 0.6017, 0.1583, 0.7565], ["N", "2a", 0.713, 0.01, 0.8905], ["H", "2a", 0.1211, 0.3549, 0.6843], ["H", "2a", 0.3175, 0.4777, 0.6198], ["H", "2a", 0.3854, 0.4229, 0.398], ["H", "2a", 0.4932, 0.0611, 0.6664], ["H", "2a", 0.6165, 0.0125, 0.4599], ["H", "2a", 0.7542, 0.1749, 0.3588]], "relaxed_in": "r²SCAN+rVV10", "starting_structure": "a measured one from the Crystallography Open Database"}, "ground_state": {"method": "r²SCAN+rVV10", "program": "dft", "energy_above_hull_meV_per_atom": 122, "magnetic_order": "none"}, "notes_on_the_results": {"notes": ["The remaining notes are on the crystal's structure and ground state.", "Its volume ends 6% smaller than in the measured structure from which it began. The calculation leaves out thermal and zero-point expansion."]}, "run_times": {"this_property": ["r²SCAN+rVV10 single point with band energies, 7 runs (34 atoms, 36 k-points): from 8 s (bands at 1 k-point) to 45 s (bands at 320 k-points) on 16 vCPUs (AMD EPYC), summing to 3.2 min.", "BoltzTraP2, band interpolation and Boltzmann transport (34 atoms, 5 bands, 604 irreducible k-points): 31 s on 4 vCPUs (AMD EPYC).", "Together these used 53 vCPU-minutes."]}}